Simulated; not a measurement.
{"material": "amorphous As₃₈Ge₂₉Se₃₃", "nominal_atomic_percent": {"As": 38.0, "Ge": 29.0, "Se": 33.0}, "how_its_cells_were_made": "A learned potential (a NEP) cooled 6 melts of about 100 atoms (starting temperature 1200 K) at 0.7 K/ps, under 0.3 GPa, and another, PET-MAD, annealed them. VASP, in r²SCAN+rVV10 without spin, then relaxed each glass's atoms and volume at 0 K. The melts were cooled under a load, which was chosen to bring six trial glasses near their measured densities. So fast a quench leaves more disorder than a real glass has, and the composition may really crystallise or unmix.", "cell": "Number 4 of 6. One cell's values scatter about the glass's.", "atoms_in_the_cell": {"As": 38, "Ge": 29, "Se": 33}, "structure": {"method": "A learned potential's quench, last relaxed in r²SCAN+rVV10 by our DFT code.", "cubic_cell_side_angstrom": 13.772, "positions_angstrom": {"As": [[8.88, 4.54, 2.0], [2.1, 13.25, 4.12], [11.57, 9.79, 4.88], [5.95, 4.35, 5.29], [1.29, 11.34, 5.56], [10.35, 4.38, 5.3], [6.27, 6.06, 7.1], [12.93, 0.58, 1.36], [12.96, 6.08, 3.64], [0.46, 1.95, 7.24], [7.12, 1.27, 0.98], [2.55, 5.3, 8.16], [3.91, 2.88, 13.64], [3.87, 6.74, 6.63], [8.77, 11.53, 6.38], [4.69, 10.16, 9.39], [2.72, 4.48, 2.57], [1.51, 2.87, 13.01], [9.17, 6.59, 4.88], [12.71, 1.2, 10.82], [13.41, 7.57, 7.67], [11.51, 9.14, 7.24], [7.35, 10.18, 13.22], [1.34, 0.56, 0.31], [1.02, 7.4, 4.7], [1.16, 9.37, 8.38], [7.76, 9.31, 6.83], [8.38, 3.19, 0.05], [0.28, 7.77, 0.96], [12.67, 4.84, 5.74], [9.57, 7.61, 7.15], [3.89, 2.36, 5.8], [5.56, 0.37, 12.98], [2.24, 4.1, 4.99], [9.4, 3.43, 7.36], [0.04, 10.07, 1.74], [5.26, 2.44, 11.58], [10.15, 2.86, 3.32]], "Ge": [[0.4, 10.02, 10.68], [4.04, 3.34, 8.12], [13.76, 0.67, 3.56], [7.18, 5.09, 12.42], [6.64, 4.41, 2.94], [8.89, 9.79, 1.47], [2.27, 0.62, 6.27], [0.16, 2.82, 4.97], [7.57, 2.54, 5.96], [10.04, 7.47, 10.63], [12.42, 6.68, 9.77], [7.09, 9.7, 9.2], [1.02, 8.29, 12.41], [7.52, 12.56, 12.34], [5.47, 6.01, 1.43], [11.8, 10.83, 11.01], [4.46, 11.4, 7.26], [0.16, 9.64, 4.16], [10.47, 11.97, 9.16], [6.49, 12.6, 6.39], [10.4, 0.25, 10.71], [0.19, 13.29, 12.21], [12.42, 0.42, 6.87], [3.82, 9.53, 0.72], [3.41, 8.23, 8.58], [8.09, 11.36, 4.02], [11.08, 7.69, 3.78], [2.05, 6.87, 2.54], [10.67, 3.74, 11.08]], "Se": [[4.13, 5.28, 13.36], [6.2, 4.27, 8.68], [11.97, 4.41, 9.18], [0.73, 3.97, 1.26], [7.57, 9.12, 3.37], [2.83, 12.91, 8.05], [10.54, 9.17, 12.19], [5.6, 2.31, 2.59], [6.45, 0.98, 7.43], [12.03, 2.66, 12.67], [4.27, 7.89, 2.55], [3.54, 1.87, 9.97], [7.58, 12.01, 9.96], [3.44, 10.22, 5.42], [12.0, 13.31, 4.73], [8.91, 2.27, 10.47], [9.61, 13.48, 12.95], [3.47, 8.47, 12.42], [9.63, 11.92, 2.31], [7.23, 7.05, 0.27], [8.65, 1.26, 4.25], [10.71, 8.19, 1.46], [2.24, 11.07, 1.53], [9.84, 5.66, 12.28], [12.44, 11.73, 13.14], [5.6, 11.06, 0.82], [3.58, 6.37, 10.09], [6.14, 12.73, 4.03], [7.58, 7.66, 10.3], [1.81, 11.89, 11.14], [0.22, 6.18, 11.5], [12.85, 12.5, 8.43], [10.32, 1.22, 7.69]]}}, "density": {"method": "The volume that VASP's r²SCAN+rVV10 gave after the learned potential's quench.", "known_error": "It was about 4% under the measured density in 32 chalcogenide glasses and films.", "g_per_cm3": 4.81}, "thermal_conductivity": {"method": "Calculated by the harmonic theory of Allen and Feldman, in r²SCAN+rVV10 without spin, by our plane-wave PAW DFT code. That relaxed the cell's atoms again at its volume, to 0.003 eV/Å, and found its force constants by perturbation theory, at 300 eV and Γ. They were interpolated to 4×4×4 wavevectors. The long-ranged forces of the Born charges are left out in this cell, where the filled and empty levels at that k-point, which may be a defect's, lie within 0.5 eV, and the levels there are smeared by 0.05 eV. A mode's diffusivity sums its couplings to the others by the heat flux, and we gave that sum's delta function a Gaussian's standard deviation of 0.45 meV, which is four spacings of the lower half of the modes. The modes have Bose–Einstein statistics, and the structure is frozen at every temperature. Anharmonicity, the long free paths of sound waves, any electrons' heat and a film's interfaces are left out.", "known_error": "It usually reads low, and it failed its check on changes. For about 35 chalcogenide glasses and films at room temperature, it gave a median of about 0.75 of the measured value, and 0.6 to 1.15 for eight in ten. Most bulk selenides read about 0.7, as did Ge₂Sb₂Te₅, the best-measured film, while one laboratory's films and two Te-rich glasses mostly read high. It followed the changes among bulk Ge–Ga–Se glasses, but among like tellurides it did worse than assuming none. Other temperatures are unchecked, and many such glasses soften or crystallise below 600 K.", "at_300_k_w_per_m_k": 0.203, "along_x_y_and_z_at_300_k_w_per_m_k": [0.191, 0.221, 0.198], "by_temperature_w_per_m_k": {"100 K": 0.178, "150 K": 0.192, "200 K": 0.198, "250 K": 0.201, "300 K": 0.203, "400 K": 0.205, "500 K": 0.206, "600 K": 0.206}}, "run_times": ["r²SCAN+rVV10 relaxation, perturbation theory and Allen–Feldman sums in our DFT code (100 atoms): 798 s on 16 vCPUs (AMD EPYC)."]}